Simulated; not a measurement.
{"formula": "AgCu2TaSe4", "space_group": "P-42m", "property": "relaxed structure and formation energy", "method": {"name": "r²SCAN+rVV10", "program": "dft", "known_error": "On compounds with a large volume per atom in our tests, it missed measured formation enthalpies by 0.06 eV per atom and volumes by 1.7% on average. Its competing phases and elements may have used any of our builds. Put on one zero, their energies agreed within 0.13 meV per atom in nine of ten, but about one magnetic run in fifty ended in another state."}, "notes": ["A learned potential took the relaxation's first steps, and DFT finished it. No distortion of lower symmetry was looked for, except any that an order of spins or orbitals brings, so the crystal may be unstable against one.", "The values with spin–orbit coupling rest on a further run, with no atom moved. All the others leave it out.", "The hull is built from a list of measured and predicted phases of these elements, in the same method. Most of those were relaxed by a learned potential and then loosely by DFT, which in a few left the potential's cell as it was.", "In our tests the cohesive energies of 22 transition metals missed by 0.4 eV per atom on average, and a compound carries its elements' errors in proportion.", "Our list of phases has no other structure of this formula, so none was compared.", "r²SCAN+rVV10 puts Cu's and Ag's filled d levels too high, so such a compound's gap is typically 0.6 to 1.1 eV too narrow, and can close."], "structure": {"cell": {"a": 5.651, "c": 6.056}, "sites": [["Ag", "1a", 0, 0, 0], ["Cu", "2f", 0.5, 0, 0.5], ["Ta", "1c", 0, 0, 0.5], ["Se", "4n", 0.2555, 0.2555, 0.2748]], "relaxed_in": "r²SCAN+rVV10", "before_relaxation": {"source": "a calculated one, made by putting other elements into a structure from the Materials Project or the Crystallography Open Database and relaxing it with the learned potential PET-OMat", "space_group": "P-42m", "cell": {"a": 5.763, "c": 6.159}, "sites": [["Ag", "1a", 0, 0, 0], ["Cu", "2f", 0.5, 0, 0.5], ["Ta", "1c", 0, 0, 0.5], ["Se", "4n", 0.2522, 0.2522, 0.2777]]}}, "values": {"formation_energy_eV_per_atom": -0.528, "energy_above_hull_meV_per_atom": 0, "cohesive_energy_eV_per_atom": 4.35, "band_gap_eV": 1.68, "gap_is_direct": false, "least_direct_gap_eV": 2.19, "density_g_per_cm3": 6.28, "volume_Å3_per_atom": 24.18, "magnetic_order": "none", "formation_energy_with_spin_orbit_eV_per_atom": -0.526, "band_gap_with_spin_orbit_eV": 1.65, "least_direct_gap_with_spin_orbit_eV": 2.16, "dimensions_of_bonding": 3, "is_polar": false, "nearest_neighbours_Å": {"Cu–Se": 2.42, "Ta–Se": 2.46, "Ag–Se": 2.63}, "neighbours": {"Ag": "4 Se at 2.63 Å and 2 Ta at 3.03 Å [AgSe₄ tetrahedron, angles 102 to 114°]", "Cu": "4 Se at 2.42 Å and 2 Ta at 2.83 Å [CuSe₄ tetrahedron]", "Ta": "4 Se at 2.46 Å, 4 Cu at 2.83 Å and 2 Ag at 3.03 Å [TaSe₄ tetrahedron]", "Se": "2 Cu at 2.42 Å, 1 Ta at 2.46 Å and 1 Ag at 2.63 Å"}, "shortest_distances_of_other_pairs_Å": {"Cu–Cu": 4.0}, "lowest_mixture_of_other_formulas": [{"formula": "Cu3TaSe4", "space_group": "P-43m", "share_of_atoms": 0.5, "formation_energy_eV_per_atom": -0.567, "structure_is_from": "the Materials Project"}, {"formula": "CuTaSe3", "space_group": "Pnma", "share_of_atoms": 0.312, "formation_energy_eV_per_atom": -0.708, "structure_is_by_analogy": true}, {"formula": "Ag2Se", "space_group": "P2_12_12_1", "share_of_atoms": 0.188, "formation_energy_eV_per_atom": -0.125, "structure_is_from": "the Materials Project"}], "energy_above_that_mixture_meV_per_atom": 0}, "notes_on_the_results": {"notes": ["Through its 4 Se, Ag shares edges with 2 Ta, and corners with 8 Cu. Through its 4 Se, Cu shares edges with 2 Ta, and corners with 4 Ag and 4 Cu (Cu–Se–Cu 111°). Through its 4 Se, Ta shares edges with 2 Ag and 4 Cu.", "The formation energy is relative to fcc Ag, fcc Cu, bcc Ta and trigonal Se.", "No moments survive from a start with parallel spins.", "The band gap is indirect, from A to Z. The least direct gap lies at Z."]}, "run_times": {"relaxation_and_ground_state": ["r²SCAN+rVV10 single point, 3 runs (8 atoms): from 7 s (36 k-points) to 22 s (48 k-points, spin-polarised) on 4 vCPUs (Intel Xeon), summing to 49 s.", "r²SCAN+rVV10 relaxation (8 atoms, 48 k-points, 6 steps): 9 s on 16 vCPUs (AMD EPYC).", "r²SCAN+rVV10 single point with band energies, 2 runs (8 atoms, 48 k-points): 8 s (bands at 20 k-points) and 33 s (bands at 41 k-points) on 4 vCPUs (AMD EPYC).", "r²SCAN+rVV10+SOC single point with band energies (8 atoms, 36 k-points, bands at 10 k-points): 15 s on 4 vCPUs (AMD EPYC 9R45).", "Together these used 9.4 vCPU-minutes."]}}